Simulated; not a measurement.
{"formula": "Sr2ZnMoN4", "space_group": "Pmmn", "property": "phonon spectrum", "method": {"name": "harmonic phonons by finite displacements in r²SCAN", "program": "Our DFT code for the forces and phonopy 4.13 for the interpolation, with our own scripts for the force constants and sums", "known_error": "In our tests of r²SCAN, 11 of 136 crystals with a measured structure had an imaginary mode, and in 7 crystals whose lowest mode was at 20i to 73i cm⁻¹, VASP's lay within 9 cm⁻¹ of it."}, "notes": ["The force constants are from frozen waves at 8 distinct wavevectors, on a superlattice that is at least 11 Å across.", "The LO–TO splitting is from Born charges and ε∞ found by perturbation theory in our DFT code with r²SCAN.", "The optical frequencies at Γ are without the shift of the longitudinal modes.", "The zone's boundary is listed only where a wave doubles the cell.", "The dispersion's lines are in the reciprocal axes of the conventional cell, and run from Γ up to the wave that doubles the primitive cell. A point with * is interpolated, which is least sure for the lowest branches, and can make a real mode imaginary. At ζ = 0 the longitudinal modes have their shift for that direction.", "A negative frequency is an imaginary one.", "Wavevectors q are in the reciprocal axes of the conventional cell.", "The remaining notes are on the crystal's structure and ground state.", "The gap in r²SCAN is typically 20 to 30% too narrow, by our tests."], "caution": "Some of these results are doubtful; see the notes after them.", "structure": {"origin_choice": 2, "cell": {"a": 5.843, "b": 6.991, "c": 6.164}, "sites": [["Sr", "4e", 0.25, 0.0002, 0.2409], ["Zn", "2a", 0.25, 0.25, 0.7851], ["Mo", "2b", 0.25, 0.75, 0.8017], ["N", "4e", 0.25, 0.5183, 0.6475], ["N", "4f", 0.5026, 0.25, 0.0133]], "relaxed_in": "r²SCAN", "starting_structure": "a calculated one from the Alexandria database"}, "values": {"has_imaginary_modes": true, "most_imaginary_frequency_cm-1": -42, "most_imaginary_at": "q = (0, 0, 1/2)", "highest_frequency_cm-1": 938, "optical_frequencies_at_gamma_cm-1": [57, 72, 86, 88, 104, 120, 125, 130, 144, 148, 148, 153, 175, 176, 182, 187, 200, 202, 203, 204, 205, 230, 239, 245, 246, 330, 336, 339, 341, 361, 390, 412, 418, 445, 455, 458, 478, 662, 708, 747, 753, 770, 785, 916, 925], "highest_longitudinal_frequency_at_gamma_cm-1": 938, "frequencies_at_zone_boundary_cm-1": {"q = (0, 0, 1/2)": [-42, 32, 67, 73, 80, 88, 113, 119, 128, 129, 136, 137, 140, 141, 158, 160, 163, 172, 173, 184, 186, 212, 214, 218, 226, 231, 245, 261, 310, 335, 342, 343, 366, 383, 423, 425, 453, 474, 481, 481, 662, 698, 752, 768, 772, 808, 916, 937], "q = (0, 1/2, 0)": [56, 56, 57, 57, 88, 88, 113, 113, 123, 123, 135, 135, 153, 153, 170, 170, 176, 176, 183, 183, 200, 200, 219, 219, 232, 232, 247, 247, 342, 342, 344, 344, 371, 371, 428, 428, 455, 455, 459, 459, 721, 721, 761, 761, 792, 792, 920, 920], "q = (0, 1/2, 1/2)": [60, 60, 85, 85, 91, 91, 123, 123, 135, 135, 135, 135, 141, 141, 159, 159, 164, 164, 188, 188, 207, 207, 214, 214, 219, 219, 241, 241, 321, 321, 352, 352, 365, 365, 436, 436, 465, 465, 470, 470, 702, 702, 761, 761, 785, 785, 924, 924], "q = (1/2, 0, 1/2)": [73, 73, 91, 91, 98, 98, 112, 112, 123, 123, 128, 128, 153, 153, 165, 165, 176, 176, 209, 209, 211, 211, 218, 218, 226, 226, 270, 270, 321, 321, 360, 360, 364, 364, 404, 404, 453, 453, 463, 463, 677, 677, 753, 753, 850, 850, 902, 902], "q = (1/2, 0, 0)": [79, 79, 81, 81, 92, 92, 120, 120, 123, 123, 143, 143, 145, 145, 159, 159, 169, 169, 200, 200, 224, 224, 228, 228, 233, 233, 267, 267, 328, 328, 355, 355, 380, 380, 414, 414, 434, 434, 462, 462, 683, 683, 735, 735, 863, 863, 904, 904], "q = (1/2, 1/2, 0)": [90, 90, 91, 91, 108, 108, 108, 108, 130, 130, 135, 135, 157, 157, 172, 172, 180, 180, 192, 192, 208, 208, 226, 226, 233, 233, 264, 264, 304, 304, 383, 383, 386, 386, 420, 420, 429, 429, 459, 459, 708, 708, 713, 713, 862, 862, 900, 900], "q = (1/2, 1/2, 1/2)": [96, 96, 105, 105, 113, 113, 126, 126, 127, 127, 134, 134, 141, 141, 148, 148, 190, 190, 197, 197, 209, 209, 210, 210, 240, 240, 265, 265, 310, 310, 364, 364, 373, 373, 404, 404, 445, 445, 462, 462, 717, 717, 726, 726, 851, 851, 900, 900]}, "dispersion_cm-1": {"(ζ, 0, 0)": {"ζ = 0": [0, 0, 0, 72, 86, 89, 89, 104, 119, 125, 130, 144, 148, 148, 153, 175, 182, 182, 187, 200, 202, 204, 205, 230, 239, 245, 246, 260, 330, 336, 341, 360, 361, 390, 412, 418, 445, 455, 458, 478, 662, 708, 747, 753, 785, 862, 916, 925], "ζ = 1/4*": [42, 44, 75, 81, 85, 106, 110, 110, 115, 122, 135, 145, 150, 152, 154, 169, 172, 183, 193, 195, 205, 213, 215, 226, 236, 237, 261, 263, 323, 337, 356, 358, 358, 390, 419, 422, 431, 449, 455, 473, 668, 700, 740, 742, 818, 870, 909, 918], "ζ = 1/2": [79, 79, 81, 81, 92, 92, 120, 120, 123, 123, 143, 143, 145, 145, 159, 159, 169, 169, 200, 200, 224, 224, 228, 228, 233, 233, 267, 267, 328, 328, 355, 355, 380, 380, 414, 414, 434, 434, 462, 462, 683, 683, 735, 735, 863, 863, 904, 904]}, "(0, ζ, 0)": {"ζ = 0": [0, 0, 0, 57, 72, 86, 89, 104, 119, 125, 130, 144, 148, 149, 153, 175, 176, 182, 187, 200, 202, 203, 204, 230, 239, 245, 246, 256, 330, 336, 339, 344, 361, 390, 418, 418, 445, 455, 458, 478, 708, 747, 753, 770, 785, 794, 916, 925], "ζ = 1/6*": [-11, 24, 47, 65, 70, 88, 89, 108, 114, 130, 133, 143, 149, 151, 156, 171, 176, 179, 184, 197, 202, 202, 207, 230, 238, 245, 246, 251, 333, 339, 339, 344, 361, 388, 415, 429, 440, 458, 458, 476, 709, 743, 754, 769, 786, 794, 916, 924], "ζ = 1/4*": [8, 34, 68, 69, 74, 89, 90, 97, 122, 131, 138, 139, 152, 154, 161, 165, 177, 177, 181, 194, 202, 202, 209, 229, 236, 245, 245, 247, 337, 340, 341, 344, 361, 385, 417, 435, 436, 458, 459, 473, 710, 738, 755, 767, 788, 794, 917, 923], "ζ = 1/2": [56, 56, 57, 57, 88, 88, 113, 113, 123, 123, 135, 135, 153, 153, 170, 170, 176, 176, 183, 183, 200, 200, 219, 219, 232, 232, 247, 247, 342, 342, 344, 344, 371, 371, 428, 428, 455, 455, 459, 459, 721, 721, 761, 761, 792, 792, 920, 920]}, "(0, 0, ζ)": {"ζ = 0": [0, 0, 0, 57, 72, 86, 89, 104, 119, 125, 130, 144, 148, 148, 153, 175, 176, 182, 190, 200, 202, 203, 204, 205, 239, 245, 246, 263, 330, 336, 339, 341, 361, 390, 412, 418, 455, 458, 474, 495, 662, 708, 747, 753, 770, 825, 916, 938], "ζ = 1/4*": [-30, 26, 71, 79, 83, 87, 90, 96, 108, 129, 136, 140, 144, 145, 147, 171, 172, 183, 185, 190, 192, 209, 210, 213, 232, 238, 255, 255, 321, 336, 336, 342, 363, 387, 418, 421, 457, 468, 472, 489, 662, 703, 753, 758, 769, 818, 916, 937], "ζ = 1/2": [-42, 32, 67, 73, 80, 88, 113, 119, 128, 129, 136, 137, 140, 141, 158, 160, 163, 172, 173, 184, 186, 212, 214, 218, 226, 231, 245, 261, 310, 335, 342, 343, 366, 383, 423, 425, 453, 474, 481, 481, 662, 698, 752, 768, 772, 808, 916, 937]}}, "density_of_states": {"bin_width_cm-1": 50, "percent_of_modes": [1, 10, 16, 14, 14, 3, 5, 7, 7, 6, 0, 0, 0, 2, 5, 2, 2, 1, 4], "percent_imaginary": 0.1}, "mean_frequency_cm-1": null, "zero_point_energy_meV_per_atom": null, "vibrational_entropy_J_per_K_mol_atoms": null, "isochoric_heat_capacity_J_per_K_mol_atoms": null}, "ground_state": {"method": "r²SCAN", "program": "our DFT code", "energy_above_hull_meV_per_atom": 21, "magnetic_order": "none"}, "notes_on_the_results": {"notes": ["There are imaginary modes at 1 of the 8 wavevectors that were calculated. The lowest calculated mode is 42i cm⁻¹ at q = (0, 0, 1/2). It has 40% of its kinetic energy on Sr, 27% on Mo, 17% on Zn and 17% on N, and moves the atoms mostly along b. So the crystal would distort at 0 K, unless zero-point motion prevents it. Heat can make such a structure stable, which harmonic phonons can't show.", "The sums over the modes don't count as values, since they need every mode to be real. With every imaginary mode, which is 0.1% of all, taken as a real one of the same size, the sums over the zone give a mean frequency of 324 cm⁻¹, a zero-point energy of 60.3 meV per atom, and at 298 K an entropy of 23.7 and a heat capacity of 19.8 J/(K·mol of atoms). The lowest gap in the spectrum runs from 272 to 304 cm⁻¹."]}, "run_times": {"this_property": ["Our DFT code, r²SCAN single point (16 atoms, 128 k-points): 25 s on 4 vCPUs (AMD EPYC).", "Our DFT code, r²SCAN single point, 66 runs: from 10 s (16 atoms, 128 k-points) to 37 s (32 atoms, 64 k-points) on 16 vCPUs (AMD EPYC), summing to 28 min.", "Our DFT code, r²SCAN DFPT permittivity and Born charges with their ground state (16 atoms, 72 k-points, further k-points of its own for the field's response): 20 s on 16 vCPUs (AMD EPYC).", "phonopy, phonon spectrum and thermal properties from given force constants (16 atoms): 4 s on 4 vCPUs (AMD EPYC).", "phonopy, phonon density of states from given force constants (16 atoms): 3 s on 4 vCPUs (AMD EPYC).", "phonopy, phonon dispersion from given force constants (16 atoms): 2 s on 4 vCPUs (AMD EPYC).", "Together these used 7.6 vCPU-hours."]}}